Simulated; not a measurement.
{"formula": "CoBO3", "space_group": "P-1", "property": "Bader charges", "method": {"name": "r²SCAN+U (U = 2.3 eV on Co), with Bader's analysis of the density", "program": "our DFT code", "known_error": "In our tests on over 100 crystals, our DFT code's and VASP's mean charges of an element differed by 0.01 e in the median, and by about 0.3 e at most, in perchlorates, where our DFT code's match a calculation with all the electrons."}, "notes": ["Sites are numbered by element in the order of the structure's list, and are given only where an element's atoms differ by 0.05 e or more.", "A Bader charge is not an oxidation state: in a salt it's usually smaller, and in an alloy it also counts how the atoms share the space.", "Our own script averages the atoms' charges, and gives any maximum of the density on a bond between two like atoms of a non-metal or metalloid to those atoms.", "The remaining notes are on the crystal's structure and ground state.", "In our tests on oxides, the gap in r²SCAN with a U missed measured ones by 0.5 eV on average, and was about as often too wide as too narrow.", "r²SCAN+U can choose the wrong magnetic order, or give one to a crystal that really has none."], "caution": "The crystal's structure or ground state is in some doubt; see the notes after the results.", "structure": {"cell": {"a": 4.795, "b": 5.232, "c": 5.464, "alpha": 88.87, "beta": 73.07, "gamma": 65.32}, "sites": [["Co", "2i", 0.0596, 0.3487, 0.239], ["B", "2i", 0.3796, 0.7094, 0.2422], ["O", "2i", 0.1914, 0.9798, 0.2137], ["O", "2i", 0.237, 0.5515, 0.3861], ["O", "2i", 0.2937, 0.4076, 0.8804]], "relaxed_in": "r²SCAN+U (U = 2.3 eV on Co)", "starting_structure": "a calculated one from the Alexandria database"}, "values": {"mean_charges_e": {"Co": 1.77, "B": 2.43, "O": -1.4}, "charges_of_unlike_sites_e": {"O1": -1.34, "O2": -1.42, "O3": -1.43}, "mean_basin_volumes_Å3": {"Co": 9.1, "B": 1.6, "O": 15.5}}, "ground_state": {"method": "r²SCAN+U", "program": "our DFT code", "energy_above_hull_meV_per_atom": 114, "magnetic_order": "antiferromagnetic", "kind_of_order_is_decided_in_this_method": false}, "notes_on_the_results": {"notes": ["The basins leave out 3% of the cell, where the density is under 0.001 electrons per bohr³.", "The remaining notes are on the crystal's structure and ground state.", "Another structure of this formula, one built by analogy with a form of FeBO₃, in space group R-3c, lies 64 meV per atom below the crystal."]}, "run_times": {"this_property": ["Our DFT code, r²SCAN+U single point with Bader charges (20 atoms, 168 k-points, spin-polarised): 58 s on 16 vCPUs (Intel Xeon)."]}}